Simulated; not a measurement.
{"formula": "Cs(UO2)2(C2O4)2(OH)·H2O", "space_group": "P2_1/m", "property": "effective masses", "method": {"name": "r²SCAN+U without spin–orbit coupling or phonons, as the bare bands' conductivity masses, averaged over each edge's carriers at 300 K", "program": "The DFT code and BoltzTraP2 26.3.1"}, "notes": ["A carrier's mass is the harmonic mean over directions.", "The distance to the next band is the least at one k-point, among the states within 0.1 eV of the edge.", "A density-of-states mass gives the effective density of states at 300 K, and can lie under the conductivity mass where a band isn't parabolic.", "Values are capped at 50 mₑ. A heavier mass is only rough, and the interpolation's noise can make it far too light.", "In reality an actinide's 5f bands are much changed by spin–orbit coupling and by correlation, which are left out, so the figures for any edge that is made of them are only a rough guide.", "Coordinates of k are in the reciprocal axes of the conventional cell.", "The remaining notes are on the crystal's structure and ground state.", "In our tests on UO₂, CeO₂ and CeF₃, the gap in r²SCAN+U was about 1 to 3 eV too narrow (against the measured gaps in Chen and Kaltsoyannis, J. Phys. Chem. C 126, 11426, 2022; Lukens et al., Chemical Science, 2023; and Itoh et al., Journal of Luminescence, 2009).", "With spin–orbit coupling a gap in r²SCAN+U is usually too narrow, so it needn't be nearer the real one than the gap without."], "caution": "Some of these results are doubtful; see the notes after them.", "structure": {"cell": {"a": 5.544, "b": 13.851, "c": 9.503, "beta": 97.91}, "sites": [["Cs", "2e", 0.0686, 0.25, 0.1418], ["U", "4f", 0.2831, 0.5891, 0.2619], ["H", "2e", 0.4416, 0.25, 0.6411], ["H", "4f", 0.3333, 0.6956, 0.623], ["C", "4f", 0.0164, 0.5474, 0.5414], ["C", "4f", 0.4648, 0.0508, 0.0216], ["O", "2e", 0.5965, 0.25, 0.3217], ["O", "2e", 0.603, 0.25, 0.6943], ["O", "4f", -0.0033, 0.1245, 0.8379], ["O", "4f", 0.0692, 0.0517, 0.3439], ["O", "4f", 0.1277, 0.6136, 0.4863], ["O", "4f", 0.3412, 0.0558, 0.1221], ["O", "4f", 0.433, 0.0578, 0.6391], ["O", "4f", 0.4626, 0.6197, 0.0472]], "relaxed_in": "r²SCAN+U (U = 1 eV on uranium)", "starting_structure": "a calculated one from the Materials Project"}, "values": {"electron_mass_mₑ": "over 50", "electron_masses_by_direction_mₑ": {"along b": "over 50", "along [10−1]": "over 50", "at 28° from the normal to the bc plane": "over 50"}, "electron_density_of_states_mass_mₑ": 44, "effective_density_of_conduction_states_at_300_K_per_cm3": 7.4e+21, "conduction_bottom_at": "zone-boundary point k = (0.5, 0, 0)", "distance_to_the_next_conduction_band_eV": 0.0, "hole_mass_mₑ": 3.6, "hole_masses_by_direction_mₑ": {"along [10−1]": 1.4, "along b": 10, "at 28° from the normal to the bc plane": "over 50"}, "hole_density_of_states_mass_mₑ": 7.4, "effective_density_of_valence_states_at_300_K_per_cm3": 5e+20, "valence_top_at": "Γ", "distance_to_the_next_valence_band_eV": 0.0}, "ground_state": {"method": "r²SCAN+U", "program": "dft", "energy_above_hull_meV_per_atom": 64, "magnetic_order": "none"}, "notes_on_the_results": {"notes": ["The conduction band comes within 0.02 eV of its bottom at Γ too.", "Electrons, whose edge lies at the zone-boundary point k = (0.5, 0, 0): 92 mₑ along b, 110 along [10−1] and 6500 at 28° from the normal to the bc plane, with a harmonic mean of 150. Their band comes within 0.02 eV of that edge at Γ, where the gap counts as direct. Their density-of-states mass, with all bands and valleys, is 44.5 mₑ. Two bands meet at the edge, to within 5 meV.", "Holes, whose edge lies at Γ: 1.35 mₑ along [10−1], 10.2 along b and 280 at 28° from the normal to the bc plane, with a harmonic mean of 3.55. Their density-of-states mass, with all bands and valleys, is 7.35 mₑ. At the edge's own wavevector, the next band lies 0.07 eV lower. Among the states within 0.1 eV of the edge, that vertical distance falls to zero.", "The remaining notes are on the crystal's structure and ground state.", "The ground state's band edges weren't searched for again with spin–orbit coupling, so its gap with that may be too wide."], "on_the_method": {"known_error": "We have no test on bands as narrow as its electrons' and holes', whose masses depend strongly on the functional and the U, and whose real carriers often hop as small polarons."}}, "run_times": {"this_property": ["r²SCAN+U single point with band energies, 2 runs (48 atoms, 56 k-points): 47 s (bands at 1 k-point) and 1.7 min (bands at 36 k-points) on 16 vCPUs (Intel Xeon).", "r²SCAN+U single point with band energies, 4 runs (48 atoms, 56 k-points): from 3.1 min (bands at 254 k-points) to 11 min (bands at 320 k-points) on 32 vCPUs (Intel Xeon), summing to 28 min.", "BoltzTraP2, band interpolation and Boltzmann transport (48 atoms, 20 bands, 489 irreducible k-points): 5 s on 4 vCPUs (Intel Xeon).", "Together these used 15 vCPU-hours."]}}